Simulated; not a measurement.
{"formula": "MnB2", "space_group": "P6/mmm", "property": "dilute substitutional solute", "of": {"solute": "Au"}, "method": {"name": "r²SCAN supercell, relaxed in a fixed cell and corrected for its strain", "program": "dft", "known_error": "In pure non-magnetic metals, plain r²SCAN missed 22 measured heats of solution by 0.13 eV on average and up to 0.5, 32 changes of volume by 0.6 Å³ and up to 3.8, with transition metals' the worst, and 18 bindings with a vacancy by 0.07 eV and up to 0.2, and all three heats at saturation were 0.3 to 0.7 eV too high; no compound was checked; no magnet was checked in this functional."}, "notes": ["One atom of Au took the place of one of B or Mn in an antiferromagnetic supercell of 96 atoms that repeats every 10.0 Å, and the atoms were relaxed in the fixed cell. Each of two unlike sites was calculated.", "The remaining notes are on the crystal's structure and ground state.", "r²SCAN can give a metal moments that are too large, or that the real one lacks, and can choose the wrong order."], "structure": {"cell": {"a": 3.005, "c": 3.02}, "sites": [["Mn", "1a", 0, 0, 0], ["B", "2d", "1/3", "2/3", 0.5]], "relaxed_in": "r²SCAN", "starting_structure": "a measured one from the Crystallography Open Database"}, "values": {"replaces": "B", "heat_of_solution_from_its_element_eV": 4.75, "chemical_potential_of_the_replaced_atom_for_that_heat_from_its_element_eV": -0.08, "heat_of_solution_at_saturation_eV": 4.79, "change_of_volume_Å3_per_solute_atom": 18.5}, "ground_state": {"method": "r²SCAN", "program": "dft", "energy_above_hull_meV_per_atom": 3, "magnetic_order": "antiferromagnetic"}, "notes_on_the_results": {"notes": ["Its heat of solution on B is 4.75 eV, counted from fcc Au (space group Fm-3m). That is for the growth of the host that favours the solute most, with a chemical potential, counted from the element at 0 K, of −0.08 eV for B, in equilibrium with solid MnB₄ from the Materials Project and solid MnB from the Materials Project. The heat would be 4.82 eV on Mn, in the growth that favours each. At saturation the heat on B is 4.79 eV, with chemical potentials, counted from the elements at 0 K, of −0.03 eV for Au and −0.08 eV for B, in equilibrium with solid MnB₄ from the Materials Project and solid MnAu₄ from the Materials Project. The higher the heat at saturation, the less dissolves.", "With the Au on B, relaxing moves the nearest atoms: 3 B by 0.28 Å outwards. The Au stays on the site, and as nearest neighbours has 3 B at 2.02 Å. By the cell's stress and the host's bulk modulus, each atom of Au would swell the crystal by 18.5 Å³, or 235% of a mean atom's volume. For the fixed cell's strain, 0.19 eV has been taken off its energy there. For a large misfit, larger cells changed the heats by up to 0.2 eV in our three tests, and may change them by more. The Au has next to no moment.", "On Mn the Au would change the volume by +10.9 Å³, has a moment of 0.20 μB, and has 12 B at 2.39 Å.", "No site between the atoms was calculated. Each cell was relaxed again after the Au had been pushed 0.3 Å off its place, so that no symmetry could hold it. That gained no more than 0.02 eV. A lower form may still have been missed. Zero-point motion and the entropy of vibrations are left out."]}, "run_times": {"this_property": ["Choice of a supercell: 2 s on 16 vCPUs (AMD EPYC).", "r²SCAN single point (6 atoms, 3,072 k-points, spin-polarised): 23 s on 16 vCPUs (AMD EPYC).", "r²SCAN single point, 4 runs (spin-polarised): from 23 s (6 atoms, 3,072 k-points) to 5.9 min (96 atoms, 192 k-points) on 16 vCPUs (AMD EPYC), summing to 9.0 min.", "r²SCAN relaxation in a fixed cell, 6 runs (96 atoms, 3×3×3 k-mesh, spin-polarised): from 49 s (4 steps) to 3.6 min (5 steps) on 16 vCPUs (AMD EPYC), summing to 13 min.", "Together these used 5.9 vCPU-hours.", "Its runs, timed or not, include those on the perfect crystal, but not any shared ones behind its elements' energies and its competing phases."]}}